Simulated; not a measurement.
{"formula": "Ir2ZnGe", "space_group": "P4/mmm", "property": "plasma frequency and Fermi velocity", "method": {"name": "r²SCAN", "program": "The DFT code and BoltzTraP2 26.3.1", "known_error": "In our tests on 28 metals, its plasma frequencies missed the measured ones by 13% in the median and were mostly too high, most of all in the magnets Fe and FeSn, at 1.7 and 2.6 times the measured."}, "notes": ["BoltzTraP2 interpolated the bands from 5566 irreducible k-points. The sums over the Fermi surface are at 300 K, without spin–orbit coupling. The plasma frequency is Drude's, unscreened. All electrons are taken to have one mean free path λ, which isn't calculated. Correlations that make electrons heavier are left out."], "structure": {"cell": {"a": 3.021, "c": 6.068}, "sites": [["Ir", "2g", 0, 0, 0.2571], ["Zn", "1c", 0.5, 0.5, 0], ["Ge", "1d", 0.5, 0.5, 0.5]], "relaxed_in": "r²SCAN", "starting_structure": "a calculated one from the Alexandria database"}, "values": {"plasma_frequency_eV": 4.83, "rms_fermi_velocity_1e5_m_per_s": 6.19, "resistivity_times_mean_free_path_1e-16_ohm_m2": 17.9, "lowest_plasma_frequency_eV": 4.35, "highest_plasma_frequency_eV": 5.05, "resistivity_times_mean_free_path_along_best_axis_1e-16_ohm_m2": 15.9, "resistivity_times_mean_free_path_along_worst_axis_1e-16_ohm_m2": 23.8}, "ground_state": {"method": "r²SCAN", "program": "dft", "energy_above_hull_meV_per_atom": 114, "magnetic_order": "none"}, "notes_on_the_results": {"notes": ["The plasma frequency is 5.05 eV in the ab plane and 4.35 along c, with a root mean square of 4.83. On their own k-mesh, these sums have 0.32 states per eV and atom at the Fermi level.", "The resistivity times λ is 15.9 × 10⁻¹⁶ Ω m² in the ab plane and 23.8 along c, with a harmonic mean of 17.9.", "The remaining notes are on the crystal's structure and ground state.", "Another structure of this formula, one built by analogy with a form of Rh₂ZnGe, in space group Fm-3m, lies 19 meV per atom below the crystal."]}, "run_times": {"this_property": ["r²SCAN single point with band energies, 7 runs (4 atoms, 810 k-points): from 10 s (bands at 320 k-points) to 24 s (bands at 798 k-points) on 4 vCPUs (Intel Xeon), summing to 96 s.", "r²SCAN single point with band energies, 3 runs (4 atoms, 810 k-points): from 8 s (bands at 2,048 k-points) to 12 s (bands at 2,783 k-points) on 16 vCPUs (AMD EPYC), summing to 29 s.", "BoltzTraP2, band interpolation and Boltzmann transport, 4 runs (4 atoms, 5 bands): from 12 s (126 irreducible k-points) to 37 s (2,048 irreducible k-points) on 4 vCPUs (Intel Xeon), summing to 81 s.", "BoltzTraP2, band interpolation and Boltzmann transport (4 atoms, 5 bands, 5,566 irreducible k-points): 2.3 min on 32 vCPUs (Intel Xeon).", "Together these used 93 vCPU-minutes."]}}